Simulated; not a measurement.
{"formula": "CaTi(PO4)2", "space_group": "C2/m", "property": "phonon spectrum", "method": {"name": "harmonic phonons by finite displacements in r²SCAN", "program": "Our DFT code for the forces and phonopy 4.13 for the dynamical matrices, with our own scripts for the force constants, their interpolation and the sums", "known_error": "In our tests of r²SCAN, 11 of 136 crystals with a measured structure had an imaginary mode, and in 7 crystals whose lowest mode was at 20i to 73i cm⁻¹, VASP's lay within 9 cm⁻¹ of it. Those tests had phonopy's usual interpolation, and not this one, which hasn't been tested against measurement. It's least sure for the softest sound waves, which it can make too stiff or too soft, above all in layers, chains or molecules."}, "notes": ["The force constants are from frozen waves at 6 distinct wavevectors, on a superlattice that is at least 9 Å across.", "The LO–TO splitting is from Born charges and ε∞ found by perturbation theory in our DFT code with r²SCAN.", "The optical frequencies at Γ are without the shift of the longitudinal modes.", "The zone's boundary is listed only where a wave doubles the cell.", "A negative frequency is an imaginary one.", "Wavevectors q are in the reciprocal axes of the conventional cell.", "The remaining notes are on the crystal's structure and ground state.", "The gap in r²SCAN is typically 20 to 30% too narrow, by our tests."], "caution": "Some of these results are doubtful; see the notes after them.", "structure": {"cell": {"a": 7.987, "b": 5.233, "c": 6.999, "beta": 91.61}, "sites": [["Ca", "2a", 0, 0, 0], ["Ti", "2c", 0, 0, 0.5], ["P", "4i", 0.3604, 0, 0.7278], ["O", "4i", 0.2309, 0, 0.5612], ["O", "4i", 0.2866, 0, 0.9223], ["O", "8j", 0.0287, 0.2578, 0.2961]], "relaxed_in": "r²SCAN", "starting_structure": "a calculated one, made by putting other elements into a structure from the Materials Project or the Crystallography Open Database and relaxing it with the learned potential PET-OMat"}, "values": {"has_imaginary_modes": true, "most_imaginary_frequency_cm-1": -64, "most_imaginary_at": "q = (0, 0, 1/2)", "highest_frequency_cm-1": 1219, "optical_frequencies_at_gamma_cm-1": [16, 151, 155, 157, 162, 176, 216, 230, 239, 249, 289, 295, 298, 374, 408, 427, 435, 459, 465, 518, 537, 564, 576, 649, 651, 913, 930, 934, 953, 1004, 1038, 1135, 1209], "highest_longitudinal_frequency_at_gamma_cm-1": 1219, "frequencies_at_zone_boundary_cm-1": {"q = (0, 0, 1/2)": [-64, 72, 86, 102, 127, 129, 161, 174, 206, 213, 227, 251, 274, 279, 295, 306, 377, 408, 429, 438, 463, 516, 518, 537, 563, 576, 648, 673, 914, 929, 935, 952, 1028, 1037, 1211, 1215], "q = (1, 0, 1/2)": [-56, 91, 101, 133, 146, 168, 174, 182, 216, 233, 248, 265, 278, 279, 286, 298, 323, 359, 421, 424, 479, 480, 534, 557, 562, 579, 637, 695, 919, 935, 961, 996, 997, 1135, 1148, 1181], "q = (1/2, 1/2, 0)": [23, 97, 107, 141, 142, 166, 177, 206, 219, 230, 249, 264, 272, 278, 305, 306, 320, 383, 409, 421, 467, 485, 514, 561, 577, 599, 634, 670, 922, 941, 955, 999, 1012, 1140, 1157, 1167], "q = (1, 0, 0)": [27, 34, 82, 124, 138, 154, 189, 195, 220, 234, 235, 265, 267, 276, 296, 314, 320, 358, 424, 436, 467, 481, 534, 551, 556, 588, 654, 685, 919, 936, 959, 994, 999, 1138, 1159, 1175], "q = (1/2, 1/2, 1/2)": [92, 92, 123, 124, 161, 174, 189, 202, 215, 234, 237, 256, 265, 282, 297, 306, 321, 388, 413, 417, 465, 481, 515, 559, 568, 599, 649, 663, 922, 940, 962, 1000, 1000, 1113, 1168, 1175]}, "dispersion_cm-1": {"(ζ, 0, 0)": {"ζ = 0": [0, 0, 0, 16, 151, 155, 158, 162, 176, 216, 230, 239, 255, 289, 298, 374, 377, 427, 435, 435, 465, 476, 537, 563, 564, 576, 651, 658, 913, 930, 953, 983, 1038, 1105, 1170, 1209], "ζ = 1/2*": [31, 61, 89, 122, 127, 146, 169, 169, 188, 229, 235, 256, 269, 271, 300, 329, 363, 385, 423, 423, 473, 490, 540, 553, 554, 584, 638, 690, 918, 931, 955, 991, 1013, 1126, 1165, 1193], "ζ = 1": [27, 34, 82, 124, 138, 154, 189, 195, 220, 234, 235, 265, 267, 276, 296, 314, 320, 358, 424, 436, 467, 481, 534, 551, 556, 588, 654, 685, 919, 936, 959, 994, 999, 1138, 1159, 1175]}, "(0, ζ, 0)": {"ζ = 0": [0, 0, 0, 74, 155, 156, 157, 162, 176, 216, 230, 240, 249, 289, 295, 374, 395, 408, 435, 459, 465, 492, 518, 537, 564, 577, 649, 651, 930, 934, 953, 1004, 1038, 1104, 1135, 1209], "ζ = 1/2*": [71, 86, 126, 140, 147, 171, 196, 200, 213, 215, 243, 262, 269, 277, 308, 309, 345, 390, 413, 419, 445, 485, 504, 557, 584, 593, 647, 660, 917, 953, 958, 987, 1032, 1123, 1153, 1170], "ζ = 5/6*": [-24, 66, 105, 148, 149, 152, 188, 196, 224, 228, 233, 255, 275, 279, 301, 309, 324, 362, 421, 430, 457, 483, 528, 547, 563, 596, 652, 681, 920, 940, 959, 995, 1003, 1137, 1154, 1171], "ζ = 1": [27, 34, 82, 124, 138, 154, 189, 195, 220, 234, 235, 265, 267, 276, 296, 314, 320, 358, 424, 436, 467, 481, 534, 551, 556, 588, 654, 685, 919, 936, 959, 994, 999, 1138, 1159, 1175]}, "(0, 0, ζ)": {"ζ = 0": [0, 0, 0, 16, 151, 155, 157, 162, 200, 216, 230, 239, 289, 292, 298, 304, 374, 411, 427, 435, 465, 514, 518, 537, 564, 576, 651, 670, 913, 930, 934, 953, 1027, 1038, 1209, 1215], "ζ = 1/4*": [-46, 47, 54, 69, 142, 145, 161, 165, 205, 210, 231, 246, 280, 291, 294, 303, 375, 409, 428, 436, 464, 515, 518, 537, 564, 576, 649, 672, 914, 929, 935, 952, 1027, 1037, 1210, 1215], "ζ = 1/2": [-64, 72, 86, 102, 127, 129, 161, 174, 206, 213, 227, 251, 274, 279, 295, 306, 377, 408, 429, 438, 463, 516, 518, 537, 563, 576, 648, 673, 914, 929, 935, 952, 1028, 1037, 1211, 1215]}}, "density_of_states": {"bin_width_cm-1": 100, "percent_of_modes": [6, 15, 19, 9, 12, 11, 6, 0, 0, 11, 4, 7, 1], "percent_imaginary": 0.5}, "mean_frequency_cm-1": null, "zero_point_energy_meV_per_atom": null, "vibrational_entropy_J_per_K_mol_atoms": null, "isochoric_heat_capacity_J_per_K_mol_atoms": null}, "ground_state": {"method": "r²SCAN", "program": "our DFT code", "energy_above_hull_meV_per_atom": 9, "magnetic_order": "none"}, "notes_on_the_results": {"notes": ["For the interpolation, each force constant, apart from the dipoles' part, which is summed by Ewald's method, is shared among its pair's periodic images, with weights that fall as the seventh power of their distance, and the shares are then adjusted to meet Born and Huang's conditions of rotational invariance and zero stress. That leaves the modes at the superlattice's own wavevectors as they were calculated.", "There are imaginary modes at 2 of the 6 wavevectors that were calculated. The lowest calculated mode is 64i cm⁻¹ at q = (0, 0, 1/2). It has 57% of its kinetic energy on O and 43% on Ca. Ca moves furthest. So the crystal would distort at 0 K, unless zero-point motion prevents it. Heat can make such a structure stable, which harmonic phonons can't show.", "The sums over the modes don't count as values, since they need every mode to be real. With every imaginary mode, which is 0.5% of all, taken as a real one of the same size, the sums over the zone give a mean frequency of 486 cm⁻¹, a zero-point energy of 90.3 meV per atom, and at 298 K an entropy of 16.6 and a heat capacity of 16.4 J/(K·mol of atoms). The lowest gap in the spectrum runs from 603 to 630 cm⁻¹.", "The dispersion's lines are in the reciprocal axes of the conventional cell, and run from Γ up to the wave that doubles the primitive cell. A point with * is interpolated, which is least sure for the lowest branches, and can make a real mode imaginary, or an imaginary one real. At ζ = 0 the longitudinal modes have their shift for that direction. On a superlattice under 10 Å across, a low mode with * can be off by half or more, as one was in our test of HfVGe."]}, "run_times": {"this_property": ["Our DFT code, r²SCAN single point, 27 runs (12 atoms, 128 k-points): 14 to 25 s each on 4 vCPUs (AMD EPYC), summing to 9.3 min.", "Our DFT code, r²SCAN single point, 74 runs (24 atoms, 64 k-points): 10 to 18 s each on 16 vCPUs, summing to 16 min.", "Our DFT code, r²SCAN DFPT permittivity and Born charges with their ground state (12 atoms, 96 k-points, further k-points of its own for the field's response): 11 s on 16 vCPUs (AMD EPYC).", "phonopy, phonon spectrum and thermal properties from given force constants (12 atoms): 11 s on 4 vCPUs (Intel Xeon).", "phonopy, phonon spectrum and thermal properties from given force constants (12 atoms): 33 s on 1 vCPU (Intel Xeon).", "phonopy, phonon density of states from given force constants (12 atoms): 12 s on 1 vCPU (Intel Xeon).", "phonopy, phonon dispersion from given force constants (12 atoms): 1 s on 1 vCPU (Intel Xeon).", "Together these used 4.9 vCPU-hours."]}}